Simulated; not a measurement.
{"material": "amorphous SiO₂/largely crystalline HfO₂ with an oxide layer of 75% U and 25% Be", "family": "dipole layers between amorphous silica and largely crystalline hafnia", "design": {"dopant": "Be", "codopant": "U", "share": 75}, "added_cations_1e14_per_cm2": {"Be": 1.81, "U": 5.44}, "method": "Learned potentials made this structure. NEP89 quenched the two films, and PET-MAD relaxed them, and then, with every mass set to 25 u, melted the middle of the stack at 5000 K, held it at 3200 K for 4.5 ps, cooled it to 1400 K in 9 ps and then to 100 K, and relaxed it. r²SCAN at 500 eV (PAW, Γ point, dipole correction) then relaxed it for up to 12 steps, towards 0.12 eV/Å. Atoms tagged 0 stayed where the potentials put them, and those tagged 2 moved as one body. The undoped stacks' and crystalline oxides' values were calculated beforehand in the DFT code, with the same PAW files. A threshold shift is the vacuum step of a blank, which is the same stack with a layer of HfO₂, less this stack's.", "check_against_measurements": "This method missed its check: for six elements, differences between mean shifts were 0.32 V off, where 0.25 was allowed and predicting no change gives 0.44. That supports a large change's direction, and not its size. The other quantities are unchecked. No measured shift was compared for Be. No measured shift was compared for U.", "limits": "There is no silicon channel, gate metal or fixed charge, and the layer was put at the interface by hand. The potentials have no explicit long-range electrostatics. PET-MAD's energies favour large dipoles more than r²SCAN's do, so it probably exaggerates differences between layers. The slab's free faces can set its gap. The melt's height is fixed by an assumed volume for each oxide, which the added thickness mostly repeats.", "note": "This is one small glass. Its step scatters from glass to glass by 0.6 to 1.2 V, depending on the layer, so only the mean of many is a prediction. A state's shares are as the DFT code divides it among the atoms, and another division would give other shares.", "zero_of_the_shifts": "The blank only adds HfO₂ to HfO₂, which should shift nothing, yet its vacuum step lies 0.26 ± 0.05 V from that of the stack with no layer, for an unknown cause. So the zero of these shifts is unsure by about that much, and those from the blank were mostly more negative than the measured ones. This layer's mean shift is negative from the blank and positive from the stack with no layer, so the calculation doesn't show which way it moves a threshold.", "threshold_shift_of_all_cells_V": {"mean": -0.044, "standard_error": 0.062, "cells": 123, "mean_from_the_stack_with_no_layer": 0.228}, "r2SCAN": {"vacuum_step_hafnia_less_silica_eV": -0.24, "slab_gap_eV": 0.874, "highest_filled_state_shares": {"O": 0.95, "Si": 0.0, "Hf": 0.04, "U": 0.0, "Be": 0.0}, "lowest_empty_state_shares": {"O": 0.1, "Si": 0.0, "Hf": 0.0, "U": 0.89, "Be": 0.0}, "threshold_shift_V": -1.462, "largest_force_left_eV_per_angstrom": 0.116, "dopants": {"Be": {"effective_coordination_number": 2.49, "oxygen_bond_angstrom": 1.514, "share_of_its_oxygens_on_Si": 0.8, "share_of_its_oxygens_on_Hf": 0.2}, "U": {"effective_coordination_number": 4.6, "oxygen_bond_angstrom": 2.03, "share_of_its_oxygens_on_Si": 0.23, "share_of_its_oxygens_on_Hf": 0.54}}, "Si_O_Si_bridges": 40, "oxygens_on_one_Si": 16, "O_O_bonds": 0}, "structure_from_the_learned_potentials": {"cell_angstrom": [10.5, 10.5, 30.0], "elements": "O O O O O Si Si Si Si O Si Si O O O O O O O O Si Si O O Si Si O O O O Si O O Si Si O O Si O O Si Si Si Si O Si O O O O O O Si Si O O O Si O O O O O Si O O O O O Si O O Hf O Hf Hf Hf Hf O O O O O O O O O O O Hf O O O O O O O O O O O O O O Hf Hf Hf O O O O O Hf Hf Hf O O O O O Hf Hf Hf Hf Hf Hf O Hf O Hf Hf O O O O O Hf Hf O O Hf O O O O O O O O U U O O O O O O O O O U O O U O Be O U Be O O U", "tags": "0110100111100100111001010110001111000011111110111000011100000000001110012211112111212112212221211212122112122121212112121221222211221111212221121111111111111111111111111111", "positions_angstrom": [[1.5, 6.109, 8.779], [7.118, 1.804, 15.847], [0.428, 0.424, 11.956], [9.453, 1.032, 5.452], [8.836, 9.333, 11.986], [4.208, 8.184, 6.457], [9.647, 2.476, 6.247], [8.017, 8.133, 12.728], [9.311, 0.302, 11.528], [0.876, 7.996, 14.344], [7.369, 4.432, 9.787], [3.072, 6.487, 8.645], [7.533, 4.379, 8.148], [6.319, 5.571, 10.246], [8.498, 3.562, 5.833], [2.8, 2.696, 7.771], [2.089, 1.355, 9.988], [0.427, 5.384, 12.046], [8.287, 9.942, 16.85], [9.347, 2.106, 7.81], [7.524, 4.675, 6.562], [9.576, 5.956, 11.354], [7.769, 8.031, 7.89], [2.896, 1.846, 12.407], [6.704, 9.218, 7.92], [0.444, 7.313, 9.041], [0.702, 5.677, 15.039], [3.265, 4.152, 5.686], [8.193, 6.123, 6.177], [9.105, 8.671, 5.65], [1.549, 1.569, 11.482], [5.748, 2.542, 12.517], [9.265, 0.471, 9.926], [6.765, 1.869, 11.47], [9.963, 10.041, 5.963], [0.976, 9.902, 5.444], [5.645, 8.907, 6.735], [2.952, 1.328, 8.635], [0.655, 2.905, 11.482], [9.94, 7.349, 17.093], [2.838, 2.537, 19.759], [2.637, 8.315, 10.688], [0.552, 3.903, 12.745], [3.785, 9.45, 14.638], [9.892, 7.048, 10.225], [2.338, 2.895, 6.214], [8.22, 1.387, 12.089], [3.471, 6.966, 10.183], [8.878, 6.727, 12.608], [3.351, 7.867, 7.81], [0.69, 3.065, 6.082], [9.98, 10.101, 7.585], [4.397, 5.188, 6.325], [4.999, 10.227, 10.03], [5.862, 9.066, 9.302], [0.841, 2.187, 15.738], [5.934, 4.643, 6.122], [2.359, 10.478, 6.059], [3.961, 5.355, 7.893], [3.424, 9.337, 5.637], [2.252, 0.192, 7.691], [2.692, 1.472, 5.464], [4.458, 0.77, 8.899], [8.807, 7.499, 6.784], [10.143, 7.243, 7.647], [4.354, 6.725, 5.71], [1.396, 8.527, 9.606], [8.744, 4.777, 10.628], [6.985, 2.908, 10.234], [9.003, 0.622, 8.367], [7.481, 0.161, 7.937], [8.152, 8.409, 14.336], [3.797, 5.015, 24.128], [4.947, 3.264, 24.552], [0.243, 10.007, 19.322], [8.156, 4.97, 20.465], [4.599, 7.957, 17.54], [2.547, 8.145, 20.484], [10.197, 3.274, 24.556], [6.009, 8.209, 16.167], [1.468, 2.881, 20.6], [0.677, 4.67, 17.528], [2.505, 3.272, 24.503], [3.967, 6.828, 20.945], [5.268, 5.016, 22.738], [9.103, 3.085, 17.306], [7.318, 4.664, 18.608], [5.267, 8.517, 22.736], [10.194, 10.273, 24.551], [0.09, 3.191, 19.06], [7.752, 10.272, 24.502], [7.794, 8.521, 22.544], [5.268, 1.519, 22.733], [8.946, 3.072, 20.542], [2.503, 10.269, 24.499], [3.791, 9.105, 19.044], [2.333, 6.084, 18.843], [2.547, 1.524, 22.544], [1.428, 10.061, 20.838], [2.545, 8.523, 22.539], [10.12, 4.941, 19.837], [4.944, 10.268, 24.549], [4.942, 6.766, 24.551], [6.639, 6.551, 20.901], [10.175, 3.976, 15.742], [1.133, 10.274, 23.026], [5.295, 0.097, 19.234], [7.796, 5.02, 22.547], [10.193, 6.77, 24.552], [6.264, 8.66, 18.85], [7.751, 6.774, 24.502], [9.88, 1.31, 19.138], [6.386, 3.268, 23.026], [8.184, 1.246, 20.403], [1.136, 3.274, 23.028], [3.697, 3.918, 19.667], [3.419, 9.435, 16.239], [7.797, 1.523, 22.545], [6.534, 10.298, 20.894], [7.754, 3.271, 24.503], [4.992, 5.323, 20.315], [3.795, 8.517, 24.125], [9.046, 8.521, 24.13], [0.183, 6.588, 18.83], [6.382, 6.768, 23.027], [9.049, 5.02, 24.131], [2.501, 6.773, 24.495], [3.8, 1.518, 24.127], [8.855, 7.016, 19.724], [9.59, 7.055, 15.266], [6.384, 10.269, 23.026], [0.017, 8.523, 22.74], [2.106, 2.496, 18.244], [6.374, 3.798, 20.904], [8.69, 5.311, 15.619], [5.247, 10.172, 14.405], [9.049, 1.523, 24.131], [7.513, 8.352, 20.331], [0.019, 1.526, 22.74], [2.546, 5.018, 22.542], [1.131, 6.772, 23.023], [9.905, 3.546, 13.779], [6.612, 7.805, 12.012], [0.017, 5.022, 22.738], [4.867, 6.104, 18.38], [1.179, 8.342, 18.842], [3.62, 1.684, 15.326], [3.013, 4.156, 15.838], [8.987, 9.778, 20.244], [2.205, 0.9, 16.319], [4.039, 3.134, 13.599], [3.806, 5.552, 13.177], [2.428, 10.138, 14.028], [6.016, 0.506, 10.99], [5.272, 3.93, 14.623], [3.258, 6.724, 16.35], [0.96, 10.474, 17.357], [3.846, 7.959, 14.036], [1.983, 3.989, 13.507], [3.705, 9.549, 10.738], [2.43, 6.444, 14.109], [3.823, 1.286, 19.876], [5.178, 3.464, 17.354], [3.01, 4.934, 17.516], [6.883, 1.55, 18.964], [6.179, 6.758, 11.078], [1.98, 8.143, 12.142], [6.804, 10.058, 15.81], [1.536, 9.039, 13.353], [1.046, 6.928, 20.921], [5.408, 0.176, 17.251], [7.036, 3.203, 17.267]]}, "structure_after_r2SCAN": {"cell_angstrom": [10.5, 10.5, 30.0], "elements": "O O O O O Si Si Si Si O Si Si O O O O O O O O Si Si O O Si Si O O O O Si O O Si Si O O Si O O Si Si Si Si O Si O O O O O O Si Si O O O Si O O O O O Si O O O O O Si O O Hf O Hf Hf Hf Hf O O O O O O O O O O O Hf O O O O O O O O O O O O O O Hf Hf Hf O O O O O Hf Hf Hf O O O O O Hf Hf Hf Hf Hf Hf O Hf O Hf Hf O O O O O Hf Hf O O Hf O O O O O O O O U U O O O O O O O O O U O O U O Be O U Be O O U", "tags": "0110100111100100111001010110001111000011111110111000011100000000001110012211112111212112212221211212122112122121212112121221222211221111212221121111111111111111111111111111", "positions_angstrom": [[1.5, 6.109, 8.779], [6.777, 1.505, 15.914], [0.282, 0.569, 11.948], [9.453, 1.032, 5.452], [8.682, 9.481, 12.06], [4.208, 8.184, 6.457], [9.647, 2.476, 6.247], [7.852, 8.222, 12.678], [9.182, 0.425, 11.541], [0.708, 7.813, 14.24], [7.255, 4.531, 9.756], [3.072, 6.487, 8.645], [7.533, 4.379, 8.148], [6.235, 5.732, 10.093], [8.498, 3.562, 5.833], [2.8, 2.696, 7.771], [2.11, 1.301, 10.003], [0.285, 5.452, 11.985], [7.914, 9.639, 16.963], [9.347, 2.106, 7.81], [7.524, 4.675, 6.562], [9.46, 6.054, 11.295], [7.769, 8.031, 7.89], [2.739, 1.812, 12.496], [6.704, 9.218, 7.92], [0.449, 7.328, 9.026], [0.56, 5.514, 15.016], [3.265, 4.152, 5.686], [8.193, 6.123, 6.177], [9.105, 8.671, 5.65], [1.481, 1.602, 11.45], [5.552, 2.629, 12.507], [9.186, 0.488, 9.931], [6.614, 1.984, 11.47], [9.963, 10.041, 5.963], [0.976, 9.902, 5.444], [5.645, 8.907, 6.735], [2.952, 1.328, 8.635], [0.686, 2.996, 11.264], [9.59, 7.108, 16.956], [2.335, 2.358, 19.702], [2.617, 8.32, 10.66], [0.491, 3.942, 12.553], [3.506, 9.349, 14.608], [9.849, 7.133, 10.181], [2.338, 2.895, 6.214], [8.1, 1.55, 12.039], [3.489, 6.972, 10.177], [8.755, 6.846, 12.526], [3.351, 7.867, 7.81], [0.69, 3.065, 6.082], [9.98, 10.101, 7.585], [4.397, 5.188, 6.325], [4.985, 10.237, 10.042], [5.872, 9.076, 9.32], [0.484, 1.997, 15.57], [5.934, 4.643, 6.122], [2.359, 10.478, 6.059], [3.961, 5.355, 7.893], [3.424, 9.337, 5.637], [2.252, 0.192, 7.691], [2.692, 1.472, 5.464], [4.458, 0.77, 8.899], [8.807, 7.499, 6.784], [10.143, 7.243, 7.647], [4.354, 6.725, 5.71], [1.418, 8.543, 9.538], [8.62, 4.867, 10.603], [6.786, 3.049, 10.251], [9.003, 0.622, 8.367], [7.481, 0.161, 7.937], [7.924, 8.375, 14.308], [3.292, 4.901, 24.027], [4.442, 3.15, 24.452], [-0.257, 9.953, 19.187], [7.652, 4.831, 20.35], [4.224, 7.887, 17.531], [2.032, 8.09, 20.396], [9.691, 3.16, 24.456], [5.654, 7.996, 16.14], [0.946, 2.749, 20.489], [0.457, 4.29, 17.344], [1.999, 3.158, 24.403], [3.448, 6.764, 20.826], [4.762, 4.901, 22.638], [8.656, 3.066, 17.11], [6.841, 4.526, 18.459], [4.761, 8.403, 22.636], [9.688, 10.159, 24.451], [-0.38, 3.02, 18.905], [7.246, 10.157, 24.401], [7.288, 8.407, 22.444], [4.762, 1.404, 22.633], [8.474, 2.956, 20.447], [1.997, 10.154, 24.398], [3.297, 9.041, 18.976], [1.817, 6.016, 18.636], [2.041, 1.41, 22.444], [0.907, 10.0, 20.72], [2.039, 8.408, 22.439], [9.589, 4.791, 19.558], [4.439, 10.153, 24.448], [4.436, 6.651, 24.451], [6.12, 6.412, 20.792], [9.876, 3.84, 15.586], [0.627, 10.16, 22.926], [4.823, -0.013, 19.199], [7.29, 4.906, 22.446], [9.687, 6.656, 24.452], [5.761, 8.48, 18.848], [7.245, 6.66, 24.402], [9.302, 1.204, 18.942], [5.88, 3.154, 22.926], [7.699, 1.139, 20.326], [0.63, 3.16, 22.928], [3.105, 3.815, 19.563], [3.039, 9.258, 16.184], [7.291, 1.409, 22.445], [6.068, 10.189, 20.798], [7.249, 3.157, 24.403], [4.43, 5.181, 20.354], [3.289, 8.402, 24.024], [8.54, 8.406, 24.029], [-0.29, 6.518, 18.791], [5.876, 6.653, 22.927], [8.543, 4.906, 24.03], [1.995, 6.658, 24.394], [3.295, 1.403, 24.027], [8.379, 6.897, 19.669], [9.402, 6.944, 15.089], [5.878, 10.155, 22.926], [-0.489, 8.408, 22.639], [1.64, 2.107, 18.198], [5.868, 3.674, 20.791], [8.487, 5.213, 15.226], [4.955, 10.073, 14.408], [8.543, 1.409, 24.03], [7.06, 8.222, 20.292], [-0.487, 1.412, 22.64], [2.04, 4.903, 22.442], [0.625, 6.657, 22.923], [9.911, 3.434, 13.586], [6.479, 7.923, 11.904], [-0.489, 4.907, 22.637], [4.363, 5.926, 18.342], [0.671, 8.288, 18.75], [3.239, 1.57, 15.371], [2.779, 4.109, 15.632], [8.522, 9.675, 20.156], [1.782, 0.711, 16.25], [3.896, 3.053, 13.774], [3.954, 5.371, 13.622], [2.159, 10.034, 13.978], [5.946, 0.571, 11.012], [5.248, 3.456, 14.925], [2.936, 6.585, 16.272], [0.427, 10.288, 17.12], [3.591, 7.851, 14.006], [1.972, 4.12, 13.226], [3.707, 9.528, 10.743], [2.32, 6.242, 14.18], [3.429, 1.214, 19.898], [4.672, 3.258, 17.435], [2.679, 4.79, 17.451], [6.404, 1.452, 18.866], [6.042, 6.965, 10.863], [1.874, 8.104, 12.048], [6.5, 9.817, 15.832], [1.384, 8.858, 13.291], [0.562, 6.811, 20.794], [5.024, -0.141, 17.223], [6.556, 3.029, 17.194]]}, "run_times": ["melt and quench of 2 cells with the learned potential PET-MAD, 64 runs (172 atoms): 2,895 to 4,950 s each on 4 vCPUs (AMD EPYC, Intel Xeon).", "r²SCAN relaxation, 128 runs (172 atoms): 465 to 4,455 s each on 16 vCPUs (AMD EPYC, Intel Xeon).", "HSE06 single point, 4 runs (172 atoms): 569 to 924 s each on 16 vCPUs (AMD EPYC)."]}